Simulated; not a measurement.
{"formula": "Hf3Pd2AuAl3", "space_group": "P-62m", "property": "plasma frequency and Fermi velocity", "method": {"name": "r²SCAN", "program": "The DFT code and BoltzTraP2 26.3.1", "known_error": "In our tests on 28 metals, its plasma frequencies missed the measured ones by 13% in the median and were mostly too high, most of all in the magnets Fe and FeSn, at 1.7 and 2.6 times the measured."}, "notes": ["BoltzTraP2 interpolated the bands from 680 irreducible k-points. The sums over the Fermi surface are at 300 K, without spin–orbit coupling. The plasma frequency is Drude's, unscreened. All electrons are taken to have one mean free path λ, which isn't calculated. Correlations that make electrons heavier are left out."], "values": {"plasma_frequency_eV": 2.92, "rms_fermi_velocity_1e5_m_per_s": 3.62, "resistivity_times_mean_free_path_1e-16_ohm_m2": 22.4, "lowest_plasma_frequency_eV": 2.03, "highest_plasma_frequency_eV": 4.17, "resistivity_times_mean_free_path_along_best_axis_1e-16_ohm_m2": 11.0, "resistivity_times_mean_free_path_along_worst_axis_1e-16_ohm_m2": 46.4}, "structure": {"cell": {"a": 6.802, "c": 3.967}, "sites": [["Hf", "3f", 0.4211, 0, 0], ["Pd", "2d", "1/3", "2/3", 0.5], ["Au", "1a", 0, 0, 0], ["Al", "3g", 0.7476, 0, 0.5]], "relaxed_in": "r²SCAN", "starting_structure": "a calculated one from the Open Quantum Materials Database"}, "ground_state": {"method": "r²SCAN", "program": "dft", "energy_above_hull_meV_per_atom": 61, "magnetic_order": "none"}, "notes_on_the_results": {"notes": ["The plasma frequency is 2.03 eV in the ab plane and 4.17 along c, with a root mean square of 2.92. On their own k-mesh, these sums have 0.44 states per eV and atom at the Fermi level.", "The resistivity times λ is 46.4 × 10⁻¹⁶ Ω m² in the ab plane and 11.0 along c, with a harmonic mean of 22.4."]}, "run_times": {"this_property": ["r²SCAN single point with band energies, 2 runs (9 atoms, 360 k-points): 33 s (bands at 56 k-points) and 46 s (bands at 126 k-points) on 4 vCPUs (Intel Xeon).", "r²SCAN single point with band energies, 5 runs (9 atoms, 360 k-points): from 26 s to 58 s (both of those: bands at 320 k-points) on 16 vCPUs, summing to 3.2 min.", "BoltzTraP2, band interpolation and Boltzmann transport, 4 runs (9 atoms, 5 bands): from 4 s (56 irreducible k-points) to 7 s (680 irreducible k-points) on 4 vCPUs, summing to 19 s.", "Together these used 58 vCPU-minutes."]}}